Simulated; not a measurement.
{"formula": "ZnSb", "space_group": "Pbca", "property": "the elastic constants, and the bulk, shear and Young's moduli", "method": {"name": "small strains, starting from the crystal as relaxed in PBEsol", "program": "our DFT code", "run_in": "PBEsol", "as_run": ["Our DFT code strained the relaxed crystal, in PBEsol."], "in_general": "The cell is strained slightly along each independent direction, its atoms are relaxed, and the elastic constants are read from the stresses, in the ground state's own method and magnetic order. The moduli are Hill's means for a dense polycrystal at 0 K. They say how a perfect crystal gives at first, and nothing of when it yields or breaks. Our DFT code, VASP or ABINIT gives the forces and stresses, and our own scripts fit the constants to them. Outside our DFT code they also relax the atoms, and they correct VASP's stress for its cutoff."}, "notes": ["Our DFT code strained the relaxed crystal, in PBEsol."], "values": {"bulk_modulus_in_GPa": 57, "shear_modulus_in_GPa": 32, "Young's_modulus_in_GPa": 80}, "structure": {"cell": {"a": 6.152, "b": 7.67, "c": 8.058}, "sites": [["Zn", "8c", 0.04, 0.105, 0.1268], ["Sb", "8c", 0.143, 0.5844, 0.8899]], "relaxed_in": "PBEsol", "starting_structure": "a measured one from the Crystallography Open Database"}, "notes_on_the_results": {"notes": ["Elastic constants in GPa (atoms relaxed under strains of about 1%, x along a and y in the plane of a and b): C₁₁ = 98.2, C₁₂ = 35.0, C₁₃ = 35.4, C₂₂ = 108, C₂₃ = 32.5, C₃₃ = 98.3, C₄₄ = 19.8, C₅₅ = 42.8, C₆₆ = 34.1.", "A polycrystal, by Hill's mean: bulk modulus 56.6 GPa, shear modulus 31.7 GPa, Young's modulus 80.1 GPa, Poisson's ratio 0.26."]}, "run_times": {"this_calculation": ["Our DFT code, PBEsol relaxation in a fixed cell for the elastic constants, 6 runs (16 atoms, 891 k-points): from 1.8 min (5 steps) to 4.4 min (6 steps) on 16 vCPUs (AMD EPYC), summing to 18 min."]}}